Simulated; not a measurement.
{"material": "amorphous SiO₂/largely crystalline HfO₂ with an oxide layer of 50% Ce and 50% Po", "family": "dipole layers between amorphous silica and largely crystalline hafnia", "design": {"dopant": "Ce", "codopant": "Po", "share": 50}, "added_cations_1e14_per_cm2": {"Ce": 3.63, "Po": 3.63}, "method": "Learned potentials made this structure. NEP89 quenched the two films, and PET-MAD relaxed them, and then, with every mass set to 25 u, melted the middle of the stack at 5000 K, held it at 3200 K for 4.5 ps, cooled it to 1400 K in 9 ps and then to 100 K, and relaxed it. r²SCAN at 500 eV (PAW, Γ point, dipole correction) then relaxed it for up to 12 steps, towards 0.12 eV/Å. Atoms tagged 0 stayed where the potentials put them, and those tagged 2 moved as one body. The undoped stacks' and crystalline oxides' values were calculated beforehand in the DFT code, with the same PAW files. A threshold shift is the vacuum step of a blank, which is the same stack with a layer of HfO₂, less this stack's.", "check_against_measurements": "This method missed its check: for six elements, differences between mean shifts were 0.32 V off, where 0.25 was allowed and predicting no change gives 0.44. That supports a large change's direction, and not its size. The other quantities are unchecked. No measured shift was compared for Ce. No measured shift was compared for Po.", "limits": "There is no silicon channel, gate metal or fixed charge, and the layer was put at the interface by hand. The potentials have no explicit long-range electrostatics. PET-MAD's energies favour large dipoles more than r²SCAN's do, so it probably exaggerates differences between layers. The slab's free faces can set its gap. The melt's height is fixed by an assumed volume for each oxide, which the added thickness mostly repeats.", "note": "This is one small glass. Its step scatters from glass to glass by 0.6 to 1.2 V, depending on the layer, so only the mean of many is a prediction. A state's shares are as the DFT code divides it among the atoms, and another division would give other shares.", "zero_of_the_shifts": "The blank only adds HfO₂ to HfO₂, which should shift nothing, yet its vacuum step lies 0.26 ± 0.05 V from that of the stack with no layer, for an unknown cause. So the zero of these shifts is unsure by about that much, and those from the blank were mostly more negative than the measured ones.", "threshold_shift_of_all_cells_V": {"mean": -0.741, "standard_error": 0.06, "cells": 122, "mean_from_the_stack_with_no_layer": -0.474}, "r2SCAN": {"vacuum_step_hafnia_less_silica_eV": -1.449, "slab_gap_eV": 1.858, "highest_filled_state_shares": {"Si": 0.01, "O": 0.8, "Hf": 0.01, "Ce": 0.09, "Po": 0.09}, "lowest_empty_state_shares": {"Si": 0.0, "O": 0.04, "Hf": 0.0, "Ce": 0.96, "Po": 0.0}, "threshold_shift_V": -0.633, "largest_force_left_eV_per_angstrom": 0.19, "dopants": {"Ce": {"effective_coordination_number": 5.02, "oxygen_bond_angstrom": 2.22, "share_of_its_oxygens_on_Si": 0.29, "share_of_its_oxygens_on_Hf": 0.67}, "Po": {"effective_coordination_number": 4.51, "oxygen_bond_angstrom": 2.152, "share_of_its_oxygens_on_Si": 0.5, "share_of_its_oxygens_on_Hf": 0.19}}, "Si_O_Si_bridges": 39, "oxygens_on_one_Si": 18, "O_O_bonds": 0}, "structure_from_the_learned_potentials": {"cell_angstrom": [10.5, 10.5, 30.0], "elements": "Si Si Si O O Si O Si O O O O O Si O Si O Si O O O Si O O Si O O O O O Si Si Si O Si Si O Si O O O O Si O Si O O O O O Si Si O O O Si Si O O O Si O O Si O O O O O O O O Hf O O O Hf O O O O O O O O O O O Hf Hf O O O O Hf O Hf Hf Hf Hf Hf O O O O Hf O Hf O Hf Hf O O O O Hf O O Hf O Hf Hf Hf O O Hf Hf O Hf Hf O O O O Hf O O O O O O O O O O Ce Po O O O O Po Po O O O O Ce O O Ce O O O Ce Po O O", "tags": "100000100111101010100010000011111100110000011010001111111110111101101000122212212212222111111221112121211212122211211122211221112212212111221221111111111111111111111111", "positions_angstrom": [[7.432, 9.487, 13.282], [4.351, 6.326, 9.073], [2.448, 8.462, 8.224], [2.838, 4.144, 6.384], [7.627, 9.33, 5.526], [5.653, 1.527, 7.974], [5.138, 0.809, 9.302], [7.677, 0.293, 6.221], [6.146, 0.677, 6.654], [7.572, 6.841, 15.642], [7.909, 4.21, 17.077], [3.962, 6.362, 10.663], [6.11, 2.974, 12.65], [7.079, 5.138, 6.327], [8.822, 2.438, 12.349], [1.261, 4.443, 6.634], [2.557, 3.942, 10.608], [0.442, 7.311, 6.575], [4.724, 9.284, 10.85], [1.574, 8.473, 6.841], [0.241, 3.421, 5.833], [9.214, 2.897, 6.149], [8.888, 6.623, 12.653], [8.537, 1.519, 5.49], [8.112, 7.9, 6.157], [5.745, 7.101, 8.915], [7.882, 7.853, 7.778], [10.353, 6.924, 8.026], [0.049, 3.312, 10.57], [0.53, 0.97, 11.832], [0.303, 7.232, 9.576], [9.882, 1.97, 11.191], [8.572, 7.502, 11.38], [0.681, 5.847, 10.31], [7.291, 6.694, 8.767], [4.309, 4.074, 7.063], [7.616, 6.437, 18.54], [7.42, 2.23, 13.226], [3.362, 9.729, 8.572], [4.557, 2.524, 7.375], [8.149, 4.062, 5.765], [8.451, 0.153, 7.639], [8.473, 1.536, 8.507], [9.802, 8.063, 10.51], [3.992, 10.386, 9.894], [7.405, 5.312, 7.918], [1.514, 8.3, 9.516], [3.285, 7.091, 8.139], [7.002, 2.208, 8.577], [9.685, 7.836, 5.722], [3.7, 4.332, 15.926], [8.844, 7.816, 15.487], [7.814, 6.572, 10.268], [7.256, 0.588, 13.285], [10.094, 6.872, 14.95], [8.003, 2.689, 16.384], [2.866, 1.664, 14.756], [9.086, 1.234, 9.979], [2.184, 9.252, 12.228], [4.376, 4.826, 8.497], [2.038, 0.374, 12.022], [7.768, 8.849, 11.841], [9.335, 8.458, 16.888], [1.144, 4.329, 9.903], [0.984, 4.418, 8.254], [2.891, 0.753, 10.682], [1.448, 5.648, 13.252], [9.368, 2.627, 7.747], [0.16, 4.38, 15.557], [7.318, 6.586, 5.592], [1.026, 5.926, 5.996], [5.529, 4.662, 6.137], [8.896, 8.137, 18.998], [3.605, 6.386, 22.687], [6.092, 1.139, 24.446], [3.605, 9.885, 22.689], [6.51, 2.77, 20.397], [6.134, 6.386, 22.49], [0.887, 6.382, 22.511], [4.932, 4.672, 20.906], [6.091, 4.637, 24.444], [3.293, 1.132, 24.507], [5.166, 7.666, 16.722], [8.532, 8.134, 24.51], [0.847, 4.632, 24.467], [6.092, 8.142, 24.44], [8.862, 2.879, 22.695], [7.471, 8.061, 20.52], [6.205, 9.785, 20.262], [0.855, 3.086, 16.8], [2.126, 8.039, 20.52], [2.976, 5.754, 15.834], [10.107, 4.642, 20.874], [6.134, 9.893, 22.486], [2.144, 6.383, 24.09], [3.718, 0.749, 15.829], [1.056, 6.331, 20.36], [6.376, 5.952, 16.925], [9.979, 1.13, 22.99], [8.463, 0.897, 18.564], [7.385, 9.884, 24.074], [10.12, 6.439, 18.914], [0.889, 9.884, 22.509], [1.502, 1.397, 17.818], [5.003, 1.063, 20.764], [2.144, 2.881, 24.09], [9.492, 2.001, 16.845], [9.976, 4.63, 22.992], [7.478, 9.632, 18.576], [7.385, 6.383, 24.077], [2.144, 9.883, 24.091], [8.861, 9.882, 22.693], [4.929, 8.068, 20.732], [2.403, 10.007, 19.045], [6.136, 2.882, 22.487], [0.906, 3.022, 20.412], [2.868, 1.17, 13.206], [7.481, 0.886, 20.393], [7.384, 2.88, 24.076], [3.292, 8.133, 24.506], [4.723, 4.635, 22.971], [3.649, 4.46, 19.357], [6.301, 6.376, 20.364], [0.889, 2.877, 22.508], [3.607, 2.884, 22.691], [8.893, 4.727, 19.003], [0.93, 9.781, 20.397], [3.634, 8.643, 14.55], [4.722, 8.137, 22.968], [4.724, 1.135, 22.97], [10.13, 8.205, 20.789], [0.848, 8.134, 24.467], [8.531, 4.63, 24.508], [8.342, 2.782, 19.321], [9.978, 8.133, 22.992], [7.437, 4.71, 20.472], [5.213, 3.017, 18.884], [8.437, 9.049, 14.477], [0.848, 1.135, 24.467], [8.534, 1.13, 24.509], [2.98, 3.607, 17.238], [8.862, 6.382, 22.698], [3.291, 4.634, 24.505], [0.119, 1.167, 20.822], [3.452, 3.24, 14.665], [3.81, 1.248, 18.503], [10.098, 5.141, 13.681], [5.945, 8.848, 13.662], [4.46, 5.722, 13.187], [4.939, 9.86, 18.582], [7.8, 2.739, 14.767], [3.924, 7.978, 12.202], [1.905, 7.392, 15.061], [0.255, 3.771, 18.606], [2.141, 8.258, 16.953], [7.116, 1.543, 17.141], [10.056, 9.965, 18.84], [4.086, 4.138, 12.22], [0.851, 9.387, 14.939], [5.274, 4.519, 16.128], [0.843, 10.194, 16.719], [2.166, 4.665, 20.785], [2.767, 2.556, 19.802], [2.491, 6.11, 18.842], [3.55, 8.0, 18.762], [5.192, 9.384, 15.594], [1.351, 1.736, 15.277], [5.092, 5.997, 18.712]]}, "structure_after_r2SCAN": {"cell_angstrom": [10.5, 10.5, 30.0], "elements": "Si Si Si O O Si O Si O O O O O Si O Si O Si O O O Si O O Si O O O O O Si Si Si O Si Si O Si O O O O Si O Si O O O O O Si Si O O O Si Si O O O Si O O Si O O O O O O O O Hf O O O Hf O O O O O O O O O O O Hf Hf O O O O Hf O Hf Hf Hf Hf Hf O O O O Hf O Hf O Hf Hf O O O O Hf O O Hf O Hf Hf Hf O O Hf Hf O Hf Hf O O O O Hf O O O O O O O O O O Ce Po O O O O Po Po O O O O Ce O O Ce O O O Ce Po O O", "tags": "100000100111101010100010000011111100110000011010001111111110111101101000122212212212222111111221112121211212122211211122211221112212212111221221111111111111111111111111", "positions_angstrom": [[6.986, 9.53, 13.039], [4.351, 6.326, 9.073], [2.448, 8.462, 8.224], [2.838, 4.144, 6.384], [7.627, 9.33, 5.526], [5.653, 1.527, 7.974], [5.09, 0.855, 9.311], [7.677, 0.293, 6.221], [6.146, 0.677, 6.654], [7.018, 6.721, 15.294], [7.31, 4.151, 16.816], [4.007, 6.32, 10.663], [5.897, 3.094, 12.35], [7.079, 5.138, 6.327], [8.605, 2.469, 12.274], [1.261, 4.443, 6.634], [2.38, 3.977, 10.62], [0.442, 7.311, 6.575], [4.585, 9.411, 10.932], [1.574, 8.473, 6.841], [0.241, 3.421, 5.833], [9.214, 2.897, 6.149], [8.664, 6.881, 12.667], [8.537, 1.519, 5.49], [8.112, 7.9, 6.157], [5.745, 7.101, 8.915], [7.882, 7.853, 7.778], [10.353, 6.924, 8.026], [-0.145, 3.403, 10.567], [0.383, 1.072, 11.82], [0.239, 7.292, 9.575], [9.737, 2.032, 11.174], [8.432, 7.633, 11.298], [0.536, 5.89, 10.317], [7.291, 6.694, 8.767], [4.309, 4.074, 7.063], [6.872, 6.422, 18.263], [7.112, 2.259, 12.985], [3.362, 9.729, 8.572], [4.557, 2.524, 7.375], [8.149, 4.062, 5.765], [8.451, 0.153, 7.639], [8.473, 1.536, 8.507], [9.718, 8.159, 10.478], [3.916, 10.452, 9.889], [7.405, 5.312, 7.918], [1.501, 8.294, 9.516], [3.285, 7.091, 8.139], [7.002, 2.208, 8.577], [9.685, 7.836, 5.722], [3.046, 4.416, 15.701], [8.268, 7.734, 15.241], [7.838, 6.535, 10.249], [6.886, 0.634, 12.998], [9.634, 6.814, 14.957], [7.428, 2.633, 16.16], [2.449, 1.731, 14.581], [9.039, 1.212, 9.974], [1.962, 9.305, 12.133], [4.376, 4.826, 8.497], [1.867, 0.417, 11.91], [7.459, 8.902, 11.628], [8.602, 8.44, 16.654], [0.994, 4.378, 9.894], [0.984, 4.418, 8.254], [2.712, 0.79, 10.566], [0.976, 5.784, 13.197], [9.368, 2.627, 7.747], [-0.381, 4.251, 15.283], [7.318, 6.586, 5.592], [1.026, 5.926, 5.996], [5.529, 4.662, 6.137], [8.155, 8.111, 18.749], [2.77, 6.37, 22.387], [5.258, 1.124, 24.146], [2.77, 9.87, 22.389], [5.748, 2.762, 20.119], [5.3, 6.371, 22.19], [0.053, 6.366, 22.21], [4.137, 4.687, 20.615], [5.257, 4.622, 24.144], [2.458, 1.116, 24.207], [4.648, 7.731, 16.466], [7.697, 8.118, 24.21], [0.012, 4.617, 24.167], [5.258, 8.127, 24.14], [8.027, 2.863, 22.395], [6.669, 8.047, 20.232], [5.43, 9.771, 19.949], [0.261, 2.998, 16.583], [1.313, 8.007, 20.206], [2.349, 5.857, 15.696], [9.318, 4.622, 20.572], [5.299, 9.877, 22.186], [1.309, 6.368, 23.79], [3.351, 0.927, 15.709], [0.271, 6.302, 20.075], [5.715, 6.006, 16.625], [9.145, 1.115, 22.69], [7.815, 0.874, 18.417], [6.55, 9.868, 23.774], [9.358, 6.407, 18.619], [0.054, 9.868, 22.209], [0.862, 1.189, 17.436], [4.219, 1.02, 20.425], [1.309, 2.866, 23.79], [8.904, 1.901, 16.584], [9.142, 4.615, 22.692], [6.779, 9.647, 18.33], [6.55, 6.368, 23.777], [1.309, 9.868, 23.79], [8.027, 9.866, 22.393], [4.122, 8.089, 20.395], [1.87, 10.101, 19.132], [5.302, 2.866, 22.187], [0.128, 3.017, 20.145], [2.715, 1.156, 13.097], [6.708, 0.865, 20.157], [6.55, 2.865, 23.776], [2.457, 8.118, 24.206], [3.888, 4.62, 22.671], [2.874, 4.467, 19.074], [5.503, 6.356, 20.068], [0.054, 2.862, 22.208], [2.773, 2.869, 22.391], [8.14, 4.7, 18.72], [0.184, 9.783, 20.125], [3.19, 8.849, 14.478], [3.888, 8.121, 22.668], [3.89, 1.12, 22.67], [9.336, 8.19, 20.506], [0.013, 8.119, 24.167], [7.696, 4.615, 24.208], [7.603, 2.764, 19.087], [9.143, 8.118, 22.692], [6.646, 4.7, 20.165], [4.472, 3.017, 18.621], [7.905, 9.039, 14.29], [0.014, 1.119, 24.167], [7.7, 1.114, 24.209], [2.29, 3.633, 16.966], [8.027, 6.367, 22.398], [2.456, 4.619, 24.205], [-0.739, 1.161, 20.476], [2.888, 3.344, 14.432], [3.065, 1.226, 18.24], [9.644, 5.185, 13.511], [5.48, 8.982, 13.466], [4.025, 5.908, 13.252], [4.247, 9.828, 18.074], [7.318, 2.722, 14.549], [3.744, 8.147, 12.301], [1.356, 7.48, 14.79], [-0.488, 3.703, 18.314], [1.363, 8.417, 16.697], [6.527, 1.485, 16.888], [9.383, 9.919, 18.533], [3.95, 4.369, 12.087], [0.194, 9.35, 14.474], [4.625, 4.536, 15.926], [-0.099, 10.205, 16.216], [1.389, 4.655, 20.524], [1.943, 2.594, 19.443], [1.698, 6.094, 18.556], [2.756, 7.99, 18.48], [4.726, 9.552, 15.612], [0.892, 1.707, 14.977], [4.318, 6.01, 18.408]]}, "run_times": ["melt and quench of 2 cells with the learned potential PET-MAD, 64 runs (168 atoms): 2,161 to 6,933 s each on 4 vCPUs (AMD EPYC, Intel Xeon).", "r²SCAN relaxation, 127 runs (168 atoms): 713 to 6,654 s each on 16 vCPUs (AMD EPYC, Intel Xeon).", "HSE06 single point, 4 runs (168 atoms): 959 to 1,657 s each on 16 vCPUs (AMD EPYC, Intel Xeon).", "r²SCAN relaxation, with no result as it passed its time limit: 21,604 s on 16 vCPUs (Intel Xeon)."]}